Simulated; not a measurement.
{"formula": "LiZrPdTl", "space_group": "F-43m", "property": "refractive index and optical absorption", "method": {"name": "r²SCAN by independent particles, moved to HSE06's gap, without excitons, local fields, phonons or spin–orbit coupling", "program": "dft", "known_error": "In our tests on 54 crystals with direct gaps over 1.2 eV, it missed the refractive index measured below the gap by 3% on average, while Abbe numbers were about a quarter too high, and absorption near the edge was often only half the measured."}, "notes": ["The onsets share the error of HSE06's gap. In our tests on nine compounds of Pd, Pt or Ir without moments, none an oxide, fluoride or chloride, HSE06 missed the measured gap by 0.3 eV on average, either way.", "The remaining notes are on the crystal's structure and ground state.", "In an intermetallic compound, boride, carbide or silicide of a transition metal, the gap in r²SCAN can be too wide as well as too narrow."], "caution": "Some of these results are doubtful; see the notes after them.", "values": {"refractive_index_at_long_wavelengths": 4.53, "electronic_permittivity": 20.5, "refractive_index_at_589_nm": 4.55, "abbe_number": null, "onset_of_direct_absorption_at_1_per_μm_eV": 1.46, "onset_above_band_gap_eV": 0.73, "onset_of_direct_absorption_at_10_per_μm_eV": 1.54, "direct_absorption_at_589_nm_per_μm": 59, "efficiency_of_an_ideal_solar_cell_0.5_μm_thick_by_direct_absorption_percent": 12.1}, "structure": {"cell": {"a": 6.545}, "sites": [["Li", "4a", 0, 0, 0], ["Zr", "4c", 0.25, 0.25, 0.25], ["Pd", "4b", 0.5, 0.5, 0.5], ["Tl", "4d", 0.75, 0.75, 0.75]], "relaxed_in": "r²SCAN", "starting_structure": "a calculated one from the Open Quantum Materials Database"}, "ground_state": {"method": "r²SCAN", "program": "dft", "energy_above_hull_meV_per_atom": 17, "magnetic_order": "none"}, "notes_on_the_results": {"notes": ["Every transition is moved up by 0.19 eV, which makes the least direct gap 1.45 eV, as in HSE06. The band gap in HSE06 is 0.73 eV, and without phonons nothing is absorbed between the two.", "The transition across r²SCAN's least direct gap, at X, is allowed: its Kane energy 2|p|²/m is 1.08 eV, as a mean over polarisations. That is summed over the 2 transitions within about 0.03 eV of the lowest.", "Up to 8 eV, the mean ε₂, smoothed by 0.1 eV, has peaks of 33 at 1.8 eV, 31 at 2.8 eV and 25 at 4.7 eV.", "Light of 589 nm lies above the direct gap, so the index there is the real part of a complex one, which we haven't tested and which can change fast with the wavelength. The index doesn't rise from 656 nm to 486, where it is 4.98 and 4.43, so it has no Abbe number.", "Sunlight (AM1.5G) offers 59.0 mA/cm² above the band gap of 0.73 eV, of which a film 500 nm thick on a mirror, with no reflection at its front, absorbs 30.3 by direct transitions. With only the radiative loss of a perfect absorber with that gap, a film's efficiency would be 12.1%. With so indirect a gap a real film also absorbs with a phonon's help, as silicon does, and could be far more efficient.", "Spin–orbit coupling, which is left out, narrows the least direct gap by 0.23 eV, and may move the onsets by as much. A solar cell's efficiency could be far from this one."]}, "run_times": {"this_property": ["HSE06 single point with band energies (4 atoms, 6×6×6 k-mesh, bands at 2 k-points): 8 s on 16 vCPUs (Intel Xeon).", "r²SCAN single point with independent-particle optics (4 atoms, 432 k-points, 48 bands, k·p interpolation between the k-points): 12 s on 4 vCPUs (Intel Xeon).", "r²SCAN single point with independent-particle optics (4 atoms, 432 k-points, 1 k-point for the optics, 17 empty bands): 5 s on 4 vCPUs (Intel Xeon).", "Together these used 3.3 vCPU-minutes."]}}